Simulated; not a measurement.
{"formula": "CsOsH2Br8", "space_group": "P-1", "property": "relaxed structure and formation energy", "method": {"name": "r²SCAN+rVV10", "program": "dft"}, "notes": ["The values with spin–orbit coupling rest on a further run, with no atom moved and the spins started along c. All the others leave it out.", "The hull is built from a list of measured and predicted phases of these elements, in the same method. Most of those were relaxed by a learned potential and then loosely by DFT, which in a few left the potential's cell as it was.", "In our tests the cohesive energies of 22 transition metals missed by 0.4 eV per atom on average, and a compound carries its elements' errors in proportion.", "A label such as Br1 counts that element's sites, in the structure's order.", "The formation energy is relative to bcc Cs, hcp Os, H₂ molecules and solid Br₂.", "Our list of phases has no other structure of this formula, so none was compared.", "Its gap is called direct or indirect in the zone of the magnetic cell, which is twice as large as the crystal's primitive cell and folds its bands.", "Without a U, the gap in r²SCAN+rVV10 of a compound with moments on an open d shell can be several times too narrow.", "With spin–orbit coupling a gap in r²SCAN+rVV10 is usually too narrow, so it needn't be nearer the real one than the gap without.", "The magnetic orders were compared without spin–orbit coupling, which is strong on Os, and can change which is lowest.", "r²SCAN+rVV10 can choose the wrong magnetic order, or give one to a crystal that really has none."], "structure": {"cell": {"a": 6.557, "b": 6.576, "c": 9.179, "alpha": 77.98, "beta": 83.99, "gamma": 60.37}, "sites": [["Cs", "1a", 0, 0, 0], ["Os", "1g", 0, 0.5, 0.5], ["H", "2i", 0.3316, 0.3906, 0.1484], ["Br", "2i", -0.0011, 0.7682, 0.649], ["Br", "2i", 0.3046, 0.155, 0.6617], ["Br", "2i", 0.3146, 0.5417, 0.3404], ["Br", "2i", 0.3405, 0.3288, 0.0012]], "relaxed_in": "r²SCAN+rVV10", "before_relaxation": {"source": "a calculated one from the Alexandria database", "space_group": "P-1", "cell": {"a": 6.928, "b": 7.027, "c": 9.604, "alpha": 74.2, "beta": 81.88, "gamma": 63.52}, "sites": [["Cs", "1a", 0, 0, 0], ["Os", "1g", 0, 0.5, 0.5], ["H", "2i", 0.3191, 0.3807, 0.153], ["Br", "2i", 0.0469, 0.7306, 0.6314], ["Br", "2i", 0.275, 0.169, 0.6523], ["Br", "2i", 0.2961, 0.5359, 0.3246], ["Br", "2i", 0.346, 0.3086, 0.0159]]}}, "values": {"formation_energy_eV_per_atom": -0.564, "energy_above_hull_meV_per_atom": 4, "cohesive_energy_eV_per_atom": 2.72, "band_gap_eV": 0.9, "gap_is_direct": false, "least_direct_gap_eV": 0.93, "density_g_per_cm3": 4.76, "volume_Å3_per_atom": 28.05, "magnetic_order": "antiferromagnetic", "kind_of_order_is_decided_in_this_method": true, "net_moment_μB_per_formula_unit": 0.0, "formation_energy_with_spin_orbit_eV_per_atom": -0.564, "band_gap_with_spin_orbit_eV": 0.75, "dimensions_of_bonding": 3, "is_polar": false, "nearest_neighbours_Å": {"H–Br": 1.48, "Os–Br": 2.44, "Cs–Br": 3.75}, "neighbours": {"Cs": "12 Br at 3.75 to 3.84 Å [CsBr₁₂ cuboctahedron]", "Os": "6 Br (2 at 2.44, 2 at 2.47 and 2 at 2.50 Å) [OsBr₆ octahedron]", "H": "1 Br at 1.48 Å, facing 1 Br at 2.16 Å (Br–H···Br 169°)", "Br1 and Br2": "1 Os at 2.44 to 2.47 Å and 1 Cs at 3.75 to 3.84 Å", "Br3": "1 H at 2.16 Å (bonded to another atom), 1 Os at 2.50 Å and 1 Cs at 3.79 Å", "Br4": "1 H at 1.48 Å and 3 Cs (1 at 3.76, 1 at 3.80 and 1 at 3.84 Å)"}, "lowest_mixture_of_other_formulas": [{"formula": "Cs2OsBr6", "space_group": "I4/mmm", "share_of_atoms": 0.375, "formation_energy_eV_per_atom": -1.138, "structure_is_by_analogy": true}, {"formula": "HBr", "space_group": "Cmc2_1", "share_of_atoms": 0.333, "formation_energy_eV_per_atom": -0.264, "structure_is_from": "the Materials Project"}, {"formula": "OsBr5", "space_group": "P-1", "share_of_atoms": 0.25, "formation_energy_eV_per_atom": -0.213, "structure_is_from": "OQMD"}, {"formula": "Br2", "share_of_atoms": 0.042}], "energy_above_that_mixture_meV_per_atom": 4}, "notes_on_the_results": {"notes": ["DFT reaches this structure both by itself and after a learned potential has taken the relaxation's first steps. No distortion of lower symmetry was looked for, except any that an order of spins or orbitals brings, so the crystal may be unstable against one."], "on_the_method": {"known_error": "On compounds with a large volume per atom in our tests, it missed measured formation enthalpies by 0.06 eV per atom and volumes by 1.7% on average. Its competing phases and elements may have used any of our builds. Put on one zero, their energies agreed within 0.13 meV per atom in nine of ten, but about one magnetic run in fifty ended in another state."}}, "run_times": {"relaxation_and_ground_state": ["The learned potential PET-MAD, first guess at the structure, which DFT may not use (12 atoms): 16 s on 4 vCPUs (AMD EPYC).", "r²SCAN+rVV10 single point, 26 runs: from 6 s (12 atoms, 24 k-points, spin-polarised) to 49 s (24 atoms, 72 k-points, spin-polarised) on 16 vCPUs, summing to 7.3 min.", "r²SCAN+rVV10 relaxation, 3 runs (12 atoms, spin-polarised): from 5 s (32 k-points, 2 steps) to 18 s (75 k-points, 6 steps) on 16 vCPUs, summing to 38 s.", "r²SCAN+rVV10 single point with band energies, 3 runs (24 atoms, spin-polarised): from 21 s (24 k-points, bands at 12 k-points) to 57 s (72 k-points, bands at 14 k-points) on 16 vCPUs (Intel Xeon), summing to 2.2 min.", "r²SCAN+rVV10+SOC single point with band energies, 2 runs (24 atoms, 24 k-points): 81 s (with a search for the band edges over many further k-points) and 1.7 min (bands at 12 k-points) on 16 vCPUs (Intel Xeon).", "Together these used 3.5 vCPU-hours."]}}